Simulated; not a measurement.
{"material": "amorphous SiO₂/largely crystalline HfO₂ with an oxide layer of Sm", "family": "dipole layers between amorphous silica and largely crystalline hafnia", "design": {"dopant": "Sm", "codopant": null, "share": 50}, "added_cations_1e14_per_cm2": {"Sm": 7.26}, "method": "Learned potentials made this structure. NEP89 quenched the two films, and PET-MAD relaxed them, and then, with every mass set to 25 u, melted the middle of the stack at 5000 K, held it at 3200 K for 4.5 ps, cooled it to 1400 K in 9 ps and then to 100 K, and relaxed it. r²SCAN in our DFT code at 500 eV (PAW, Γ point, dipole correction) then relaxed it for up to 12 steps, towards 0.12 eV/Å. Atoms tagged 0 stayed where the potentials put them, and those tagged 2 moved as one body. The undoped stacks' and crystalline oxides' values were calculated beforehand in our DFT code, with the same PAW files. A threshold shift is the vacuum step of a blank, which is the same stack with a layer of HfO₂, less this stack's. The learned potential is poor for open 4f shells, so it melted Y in place of Sm, and only the DFT relaxation tells the two apart. There Sm is trivalent, with its 4f electrons held in the core, so their levels are left out of the gap.", "check_against_measurements": "This method missed its check: for six elements, differences between mean shifts were 0.32 V off, where 0.25 was allowed and predicting no change gives 0.44. That supports a large change's direction, and not its size. The other quantities are unchecked. No measured shift was compared for Sm.", "limits": "There is no silicon channel, gate metal or fixed charge, and the layer was put at the interface by hand. The potentials have no explicit long-range electrostatics. PET-MAD's energies favour large dipoles more than r²SCAN's do, so it probably exaggerates differences between layers. The slab's free faces can set its gap. The melt's height is fixed by an assumed volume for each oxide, which the added thickness mostly repeats.", "note": "This is one small glass. Its step scatters from glass to glass by 0.6 to 1.2 V, depending on the layer, so only the mean of many is a prediction. A state's shares are as our DFT code divides it among the atoms, and another division would give other shares.", "caution": "Some of these results are doubtful; see the notes after them.", "zero_of_the_shifts": "The blank only adds HfO₂ to HfO₂, which should shift nothing, yet its vacuum step lies 0.26 ± 0.05 V from that of the stack with no layer, for an unknown cause. So the zero of these shifts is unsure by about that much, and those from the blank were mostly more negative than the measured ones.", "threshold_shift_of_all_cells_V": {"mean": -0.612, "standard_error": 0.08, "cells": 127, "mean_from_the_stack_with_no_layer": -0.344}, "r2SCAN": {"vacuum_step_hafnia_less_silica_eV": -1.86, "slab_gap_eV": 4.014, "highest_filled_state_shares": {"O": 0.95, "Si": 0.0, "Hf": 0.03, "Sm": 0.02}, "lowest_empty_state_shares": {"O": 0.4, "Si": 0.0, "Hf": 0.6, "Sm": 0.0}, "threshold_shift_V": 0.267, "largest_force_left_eV_per_angstrom": 0.265, "dopants": {"Sm": {"effective_coordination_number": 5.57, "oxygen_bond_angstrom": 2.346, "share_of_its_oxygens_on_Si": 0.33, "share_of_its_oxygens_on_Hf": 0.7}}, "Si_O_Si_bridges": 44, "oxygens_on_one_Si": 8, "O_O_bonds": 0}, "structure_from_the_learned_potentials": {"cell_angstrom": [10.5, 10.5, 29.0], "elements": "O O O Si O Si O Si O O O Si Si O Si O Si O O Si O O O Si Si O O O Si Si O Si O Si O Si O Si O Si O O Si O Si O O O O Si O O O O O O O O O O Si O Si O Si O O O O O Si O O O O O Hf O Hf Hf Hf Hf O O O O Hf O O Hf O O Hf O O Hf O O Hf O O O Hf O O O O Hf O Hf Hf O O O Hf O Hf O Hf O Hf O O Hf O O O O O O O O O O Hf Hf O Hf O Hf O O Hf O Sm Sm O O O Sm O O Sm Sm O O O Sm O Sm O O O Sm", "tags": "00010110010111000001011011011100011010101001101101001010110000110101000111112111221121212222221222112111212122122211121211122221211211212212211211111111111111111111", "positions_angstrom": [[5.747, 2.725, 7.421], [1.735, 3.892, 5.452], [0.318, 4.396, 7.599], [6.316, 3.027, 8.915], [6.294, 5.914, 7.281], [4.824, 3.389, 11.417], [1.814, 3.591, 9.633], [0.259, 4.372, 5.971], [9.318, 0.576, 5.191], [6.489, 8.376, 14.206], [5.131, 6.697, 5.185], [9.676, 8.537, 11.133], [0.887, 4.824, 9.07], [0.97, 1.576, 11.308], [8.843, 1.992, 5.851], [10.344, 5.91, 5.568], [7.461, 5.685, 8.383], [9.013, 8.357, 5.831], [1.593, 8.544, 7.555], [6.728, 7.878, 10.417], [6.5, 4.325, 5.23], [5.658, 8.794, 9.588], [9.883, 10.052, 11.876], [5.953, 2.95, 5.832], [1.596, 7.885, 9.057], [6.19, 2.691, 12.08], [3.918, 0.04, 8.417], [10.38, 5.037, 10.375], [0.325, 5.037, 11.958], [4.256, 8.94, 8.792], [9.634, 3.344, 5.361], [9.035, 6.769, 6.032], [1.346, 0.962, 8.223], [1.992, 2.807, 11.061], [6.913, 0.048, 11.847], [6.416, 5.857, 5.652], [0.349, 8.3, 10.029], [2.049, 9.017, 6.072], [6.883, 1.755, 9.746], [10.226, 0.905, 8.254], [7.026, 6.457, 9.699], [4.352, 7.884, 7.524], [3.193, 3.701, 6.18], [1.624, 6.262, 8.903], [5.838, 7.106, 13.411], [0.735, 9.336, 5.215], [2.996, 8.413, 9.699], [4.258, 7.016, 13.84], [9.304, 1.963, 7.42], [7.136, 1.52, 11.357], [8.743, 6.346, 7.605], [9.842, 10.011, 7.527], [9.611, 4.867, 13.013], [4.4, 3.028, 5.267], [8.208, 8.574, 10.433], [3.531, 5.275, 6.661], [5.182, 3.718, 9.855], [3.518, 2.36, 11.303], [7.236, 1.981, 5.516], [2.794, 10.474, 6.18], [9.833, 9.723, 5.927], [7.792, 6.409, 5.077], [9.956, 1.051, 11.232], [8.729, 1.976, 11.796], [3.943, 6.858, 6.288], [9.611, 0.866, 9.696], [7.516, 4.09, 8.7], [9.525, 7.67, 12.466], [2.828, 7.73, 5.474], [3.059, 2.506, 7.303], [2.815, 0.906, 7.532], [6.695, 5.846, 14.045], [2.756, 9.56, 16.563], [9.054, 0.216, 16.951], [7.562, 2.618, 18.098], [9.167, 2.966, 20.325], [0.443, 5.603, 23.492], [7.68, 8.094, 18.063], [7.424, 1.444, 16.289], [0.405, 2.025, 19.706], [2.194, 8.267, 22.388], [7.442, 5.604, 23.492], [4.217, 2.615, 17.831], [4.026, 10.462, 18.993], [7.444, 6.856, 21.909], [2.165, 1.914, 15.392], [9.192, 8.267, 22.391], [7.116, 10.326, 19.131], [7.441, 4.132, 22.105], [5.689, 3.016, 22.395], [0.442, 9.382, 22.105], [9.191, 4.456, 23.92], [7.444, 0.351, 23.498], [7.44, 1.605, 21.917], [6.107, 7.442, 11.841], [0.442, 0.35, 23.499], [5.697, 9.704, 23.92], [2.192, 4.454, 23.922], [10.24, 6.685, 14.258], [2.122, 8.24, 20.305], [7.445, 9.385, 22.101], [5.744, 7.821, 20.016], [7.531, 6.723, 19.543], [5.753, 2.501, 20.28], [5.687, 1.648, 23.871], [9.479, 0.521, 19.803], [2.19, 6.896, 23.86], [0.414, 6.885, 19.796], [5.692, 6.899, 23.862], [3.941, 5.603, 23.491], [5.328, 4.32, 17.307], [3.939, 4.13, 22.102], [9.19, 9.702, 23.923], [9.194, 1.646, 23.871], [5.631, 9.151, 18.214], [1.351, 0.682, 18.434], [2.219, 9.362, 18.501], [2.19, 1.644, 23.873], [9.088, 9.53, 18.558], [5.69, 4.458, 23.917], [3.984, 1.873, 19.669], [7.052, 5.54, 17.796], [0.208, 3.048, 18.025], [2.19, 3.013, 22.397], [0.442, 6.855, 21.907], [3.942, 6.856, 21.907], [2.195, 9.701, 23.918], [9.105, 2.811, 15.757], [9.195, 6.897, 23.864], [6.358, 3.236, 15.823], [5.539, 7.981, 16.651], [0.442, 1.603, 21.915], [2.254, 2.696, 20.276], [0.371, 8.395, 18.334], [9.19, 3.016, 22.396], [3.745, 6.522, 19.803], [3.939, 1.604, 21.915], [5.695, 8.267, 22.388], [1.952, 5.706, 19.549], [3.944, 0.351, 23.498], [3.947, 9.383, 22.104], [9.345, 5.743, 19.22], [7.623, 1.652, 19.818], [0.442, 4.13, 22.105], [2.923, 5.262, 13.739], [3.782, 1.017, 16.3], [1.488, 3.858, 12.214], [4.114, 5.265, 16.134], [5.854, 0.22, 16.777], [0.351, 1.612, 16.393], [9.035, 5.534, 15.552], [4.853, 5.085, 19.171], [7.45, 7.155, 15.907], [8.971, 4.282, 17.48], [3.652, 7.826, 18.282], [1.203, 6.24, 12.592], [7.676, 1.036, 14.416], [8.057, 9.654, 13.503], [1.548, 6.579, 15.135], [7.886, 3.9, 14.156], [4.385, 4.595, 12.336], [9.192, 8.206, 15.03], [9.066, 8.077, 20.263], [3.516, 7.444, 15.992]]}, "structure_after_r2SCAN": {"cell_angstrom": [10.5, 10.5, 29.0], "elements": "O O O Si O Si O Si O O O Si Si O Si O Si O O Si O O O Si Si O O O Si Si O Si O Si O Si O Si O Si O O Si O Si O O O O Si O O O O O O O O O O Si O Si O Si O O O O O Si O O O O O Hf O Hf Hf Hf Hf O O O O Hf O O Hf O O Hf O O Hf O O Hf O O O Hf O O O O Hf O Hf Hf O O O Hf O Hf O Hf O Hf O O Hf O O O O O O O O O O Hf Hf O Hf O Hf O O Hf O Sm Sm O O O Sm O O Sm Sm O O O Sm O Sm O O O Sm", "tags": "00010110010111000001011011011100011010101001101101001010110000110101000111112111221121212222221222112111212122122211121211122221211211212212211211111111111111111111", "positions_angstrom": [[5.747, 2.725, 7.421], [1.735, 3.892, 5.452], [0.318, 4.396, 7.599], [6.267, 3.087, 8.906], [6.294, 5.914, 7.281], [4.782, 3.551, 11.416], [1.794, 3.642, 9.642], [0.259, 4.372, 5.971], [9.318, 0.576, 5.191], [6.451, 8.719, 14.03], [5.131, 6.697, 5.185], [9.635, 8.637, 11.08], [0.861, 4.868, 9.068], [0.95, 1.672, 11.362], [8.843, 1.992, 5.851], [10.344, 5.91, 5.568], [7.461, 5.685, 8.383], [9.013, 8.357, 5.831], [1.593, 8.544, 7.555], [6.749, 7.96, 10.342], [6.5, 4.325, 5.23], [5.685, 8.847, 9.497], [9.873, 10.136, 11.862], [5.953, 2.95, 5.832], [1.59, 7.921, 9.065], [6.187, 2.87, 12.033], [3.918, 0.04, 8.417], [10.353, 5.11, 10.365], [0.288, 5.173, 11.96], [4.251, 8.949, 8.773], [9.634, 3.344, 5.361], [9.035, 6.769, 6.032], [1.346, 0.962, 8.223], [1.96, 2.924, 11.097], [6.745, 0.2, 11.833], [6.416, 5.857, 5.652], [0.343, 8.401, 10.007], [2.049, 9.017, 6.072], [6.832, 1.817, 9.727], [10.226, 0.905, 8.254], [7.082, 6.506, 9.691], [4.352, 7.884, 7.524], [3.193, 3.701, 6.18], [1.602, 6.302, 8.906], [5.775, 7.404, 13.318], [0.735, 9.336, 5.215], [3.002, 8.427, 9.699], [4.204, 7.344, 13.725], [9.304, 1.963, 7.42], [7.068, 1.642, 11.325], [8.743, 6.346, 7.605], [9.842, 10.011, 7.527], [9.552, 5.008, 12.972], [4.4, 3.028, 5.267], [8.191, 8.727, 10.345], [3.531, 5.275, 6.661], [5.136, 3.81, 9.834], [3.493, 2.496, 11.365], [7.236, 1.981, 5.516], [2.794, 10.474, 6.18], [9.833, 9.723, 5.927], [7.792, 6.409, 5.077], [9.95, 1.132, 11.215], [8.682, 1.996, 11.79], [3.943, 6.858, 6.288], [9.61, 0.93, 9.691], [7.516, 4.09, 8.7], [9.463, 7.721, 12.355], [2.828, 7.73, 5.474], [3.059, 2.506, 7.303], [2.815, 0.906, 7.532], [6.606, 6.179, 14.024], [2.769, 10.565, 16.385], [9.132, 0.781, 16.786], [7.461, 3.277, 17.98], [9.123, 3.714, 20.169], [0.414, 6.352, 23.381], [7.666, 8.776, 17.975], [7.504, 1.978, 16.298], [0.397, 2.748, 19.623], [2.165, 9.016, 22.276], [7.413, 6.353, 23.381], [4.134, 3.256, 17.756], [4.047, 11.092, 19.012], [7.414, 7.605, 21.798], [2.355, 3.222, 15.136], [9.163, 9.016, 22.279], [7.122, 11.036, 18.999], [7.412, 4.881, 21.993], [5.66, 3.765, 22.283], [0.412, 10.131, 21.994], [9.162, 5.205, 23.808], [7.415, 1.1, 23.387], [7.411, 2.354, 21.806], [6.075, 7.57, 11.741], [0.413, 1.1, 23.388], [5.668, 10.453, 23.809], [2.163, 5.203, 23.811], [10.222, 7.008, 14.188], [2.121, 9.001, 20.188], [7.416, 10.134, 21.99], [5.705, 8.513, 19.909], [7.528, 7.449, 19.476], [5.704, 3.202, 20.157], [5.658, 2.397, 23.76], [9.446, 1.261, 19.674], [2.161, 7.645, 23.749], [0.429, 7.677, 19.684], [5.663, 7.648, 23.751], [3.912, 6.352, 23.379], [5.28, 4.948, 17.33], [3.91, 4.879, 21.991], [9.161, 10.452, 23.812], [9.165, 2.395, 23.76], [5.604, 9.808, 18.092], [1.36, 1.411, 18.421], [2.265, 10.153, 18.309], [2.16, 2.393, 23.762], [9.085, 10.219, 18.478], [5.66, 5.207, 23.805], [3.93, 2.512, 19.589], [6.996, 6.171, 17.811], [0.323, 3.734, 17.905], [2.161, 3.762, 22.286], [0.413, 7.604, 21.796], [3.913, 7.605, 21.796], [2.166, 10.45, 23.806], [9.08, 3.309, 15.709], [9.166, 7.646, 23.753], [6.051, 3.597, 15.777], [5.506, 8.632, 16.547], [0.413, 2.352, 21.804], [2.235, 3.424, 20.19], [0.393, 9.154, 18.214], [9.161, 3.765, 22.285], [3.7, 7.297, 19.678], [3.91, 2.354, 21.804], [5.666, 9.016, 22.277], [1.917, 6.464, 19.434], [3.915, 1.1, 23.387], [3.918, 10.132, 21.993], [9.345, 6.529, 19.146], [7.583, 2.347, 19.728], [0.413, 4.88, 21.994], [2.871, 5.323, 13.961], [4.128, 2.033, 15.846], [1.432, 3.981, 12.212], [4.116, 5.896, 16.143], [5.875, 0.812, 16.706], [0.569, 2.329, 16.235], [9.023, 5.989, 15.485], [4.727, 5.776, 19.105], [7.411, 7.635, 15.842], [8.998, 4.918, 17.485], [3.59, 8.547, 18.1], [1.163, 6.366, 12.608], [7.486, 1.663, 14.365], [8.043, 10.156, 13.548], [1.491, 7.015, 15.104], [7.693, 4.156, 13.965], [4.395, 4.725, 12.393], [9.237, 8.626, 14.884], [9.057, 8.844, 20.171], [3.432, 8.13, 15.738]]}, "notes_on_the_results": {"known_limit": "Where our DFT code holds a lanthanide's 4f shell in the core, it uses pslibrary's PAW files with an added f projector. That projector was set by agreement with VASP, so a repeat in VASP isn't wholly independent. "}, "run_times": ["melt and quench of 2 cells with the learned potential PET-MAD, 64 runs (164 atoms): 2,172 to 5,386 s each on 4 vCPUs (AMD EPYC, Intel Xeon).", "r²SCAN relaxation in our DFT code, 128 runs (164 atoms): 154 to 1,190 s each on 16 vCPUs (AMD EPYC, Intel Xeon).", "HSE06 single point in our DFT code, 4 runs (164 atoms): 457 to 624 s each on 16 vCPUs (AMD EPYC)."]}